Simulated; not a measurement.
{"formula": "RbV3Sb5", "space_group": "P6/mmm", "property": "Mössbauer parameters", "of": {"nucleus": "121Sb"}, "method": {"name": "r²SCAN+rVV10", "program": "dft", "known_error": "In our tests its isomer shifts missed 16 measured ones by 0.5 mm/s on average, and its quadrupole couplings missed 83 measured ones of various elements, three of them Sb's, by 10% in the median."}, "notes": ["The parameters are for atoms at rest. Velocities are for the γ ray of 37.13 keV. The coupling is eQVzz, for the ground level's tabulated quadrupole moment Q of −543 mb (Stone, IAEA, INDC(NDS)-0833, 2021). A site's number counts its element's sites in the structure's order.", "The hyperfine field rests on the calculated magnetic order, leaves out its orbital and dipolar parts, and isn't given as a value. At Sb in Pd₂MnSb it was 15% too large (Phys. Rev. C 13, OSTI 7362589).", "The isomer shift is against InSb, from the density at the nucleus by a straight line that is fitted to the measured shifts of 16 sites. In our tests that line put InSb itself at +0.47 mm/s, and not at zero. How well it ranks similar crystals hasn't been tested.", "Spin–orbit coupling is left out, which can move the gradients at and beside Sb. In our tests it moved some heavy elements' by next to nothing, and Bi's in Bi₂Se₃ by over half.", "The gradients are those of the magnetic state, whose order, uneven filling of the orbitals or slight distortion can give a site a gradient or an asymmetry that the structure's symmetry forbids.", "The remaining notes are on the crystal's structure and ground state.", "A non-collinear magnetic order, of which none was calculated, may be lower.", "r²SCAN+rVV10 can give a metal moments that are too large, or that the real one lacks, and can choose the wrong order."], "caution": "The crystal's structure or ground state is in some doubt; see the notes after the results.", "values": {"sites": {"Sb1": {"isomer_shift_mm_per_s": 1.01, "quadrupole_coupling_mm_per_s": -15.94, "Vzz_1e21_V_per_m2": 36.4, "asymmetry": 0.01, "Vzz_axis": "along c", "contact_hyperfine_field_T": null}, "Sb2": {"isomer_shift_mm_per_s": -1.55, "quadrupole_coupling_mm_per_s": 15.74, "Vzz_1e21_V_per_m2": -35.9, "asymmetry": 0.01, "Vzz_axis": "along c", "contact_hyperfine_field_T": null}}, "mean_isomer_shift_mm_per_s": -1.04}, "structure": {"cell": {"a": 5.456, "c": 9.201}, "sites": [["Rb", "1a", 0, 0, 0], ["V", "3g", 0.5, 0, 0.5], ["Sb", "1b", 0, 0, 0.5], ["Sb", "4h", "1/3", "2/3", 0.2519]], "relaxed_in": "r²SCAN+rVV10", "starting_structure": "a calculated one from the Open Quantum Materials Database"}, "ground_state": {"method": "r²SCAN+rVV10", "program": "dft", "energy_above_hull_meV_per_atom": 6, "magnetic_order": "ferrimagnetic", "kind_of_order_is_decided_in_this_method": false}, "notes_on_the_results": {"notes": ["At Sb1 the calculation gives a contact hyperfine field of −1.8 T, counted as positive along the crystal's net spin moment.", "At Sb2 the calculation gives a contact hyperfine field of −0.5 T, counted as positive along the crystal's net spin moment.", "By Löwdin's projections, Sb1's valence shell holds 1.61 s and 3.62 p electrons, of which the p orbital along the axis of Vzz holds 1.04 electrons, and the two across it 1.29 each on average; Sb2's valence shell holds 1.76 s and 3.52 p electrons, of which the p orbital along the axis of Vzz holds 1.41 electrons, and the two across it 1.05 each on average. These counts move charge from anions to cations, so they compare only between sites with like neighbours, and to about 0.03 electron. In our tests such counts followed large changes of a gradient, but not always those of about 10%. In a few test crystals an s electron was worth about −19 mm/s of shift, and a p electron +1.", "The remaining notes are on the crystal's structure and ground state.", "The magnetic order is undecided, since most of the net moment is that of V spins, alone or in chains or layers, on which the other spins' couplings largely cancel, and no order was obtained that differs only in that these alternate.", "In its magnetic order, a distortion strains the crystal by up to 0.5% and shifts atoms by up to 0.01 Å, which is averaged out in the structure that is given."]}, "run_times": {"this_property": ["r²SCAN+rVV10 single point with electric field gradients, 2 runs (9 atoms, spin-polarised): 35 s (864 k-points) and 55 s (1,620 k-points) on 16 vCPUs (AMD EPYC).", "r²SCAN+rVV10 single point (9 atoms, 360 k-points, spin-polarised): 31 s on 16 vCPUs (AMD EPYC).", "Together these used 32 vCPU-minutes."]}}